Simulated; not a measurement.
{"formula": "InVO4", "space_group": "C2/m", "property": "surface energy and band edges", "of": {"face": "(0 0 1)", "terminations": ["O, with V at 1.66 Å beneath it as cut", "2 O, with In at 0.38 Å beneath it as cut"]}, "method": {"name": "r²SCAN on a slab, with HSE06 for the band edges that are marked so", "program": "dft", "known_error": "In our tests on ten faces, ionisation energies were on average 0.4 eV off in HSE06 and 0.8 in r²SCAN, and up to 1.1 and 1.7 too low (MgO), and seven faces' affinities 0.3 and 0.4 eV off on average, and up to 0.9 and 1.2; the surface energy is untested."}, "notes": ["The band edges are the crystal's own, and leave out the face's states in the gap, which either side may hold.", "The cut isn't flat, but goes round some atoms.", "The cut breaks 8.2 In–O (2.09 to 2.25 Å) bonds per nm², for the two new faces together.", "The slab's two sides differ, so its energy and stress are their means, and any pair of numbers is in the order of the terminations.", "The slab is bare and stoichiometric. A learned potential (PET-OMat) chose its cut and starting positions, from which r²SCAN relaxed it, with its middle held. A reconstruction may have been missed.", "The remaining notes are on the crystal's structure and ground state.", "A real form can lie above another if it is made at high pressure or temperature. DFT can also misrank two forms, as r²SCAN puts rutile above anatase, and hcp Co above bcc.", "In our tests on thirteen oxides of pentavalent V, the gap in r²SCAN was from 13% narrower than the measured one to 30% wider, and more often wider."], "values": {"mean_surface_energy_J_per_m2": 0.65, "ionisation_energy_eV": [8.49, 7.7], "electron_affinity_eV": [5.14, 4.35], "ionisation_energy_hse06_eV": [9.25, 8.46], "electron_affinity_hse06_eV": [4.72, 3.93], "filled_surface_states_above_valence_top_eV": 0.55, "mean_tensile_surface_stress_averaged_over_directions_N_per_m": 1.7, "outer_atoms_move_out_from_slab_middle_A": [{"O": -0.02}, {"O": -0.11}]}, "structure": {"cell": {"a": 10.305, "b": 9.43, "c": 7.059, "beta": 104.82}, "sites": [["In", "4g", 0, 0.1875, 0], ["In", "4i", 0.2111, 0, 0.3684], ["V", "4h", 0, 0.252, 0.5], ["V", "4i", 0.2732, 0, 0.9051], ["O", "4i", 0.1412, 0, 0.0388], ["O", "4i", 0.2067, 0, 0.6622], ["O", "8j", 0.048, 0.1554, 0.313], ["O", "8j", 0.1324, 0.3498, 0.6078], ["O", "8j", 0.1402, 0.3512, 0.0269]], "relaxed_in": "r²SCAN", "starting_structure": "a calculated one from the Materials Project", "slab": {"atoms": 72, "thickness_A": 20.5, "surface_cell": {"a": 6.98, "b": 6.98, "gamma": 95.1}}}, "ground_state": {"method": "r²SCAN", "program": "dft", "energy_above_hull_meV_per_atom": 24, "magnetic_order": "none"}, "notes_on_the_results": {"notes": ["The remaining notes are on the crystal's structure and ground state.", "The crystal lies 24 meV per atom above another structure of this formula, a measured one (COD 2106117) in space group Cmcm."]}, "run_times": {"this_property": ["The learned potential PET-OMat, first guess at the structure, which DFT may not use (24 atoms): 10 s on 4 vCPUs (AMD EPYC).", "The learned potential PET-OMat, screening and relaxations of candidate slabs, 4 runs: from 2.5 min (at most 128 atoms, 1 face) to 10 min (at most 128 atoms, 12 faces) on 16 vCPUs (AMD EPYC), summing to 25 min.", "r²SCAN relaxation in a fixed cell, 6 runs (cell with vacuum): from 20 s (48 atoms, 9 k-points, 5 steps) to 83 s (120 atoms, 6 k-points, 4 steps) on 16 vCPUs, summing to 3.9 min.", "r²SCAN single point, 8 runs (cell with vacuum): from 13 s (48 atoms, 9 k-points) to 42 s (120 atoms, 6 k-points) on 16 vCPUs (AMD EPYC), summing to 3.1 min.", "r²SCAN single point, 5 runs: from 11 s (24 atoms, 36 k-points) to 43 s (48 atoms, 4 k-points, cell with vacuum) on 4 vCPUs, summing to 1.9 min.", "r²SCAN single point with band energies, 3 runs (cell with vacuum): from 43 s (72 atoms, 9 k-points, bands at 20 k-points) to 87 s (120 atoms, 6 k-points, bands at 17 k-points) on 16 vCPUs (AMD EPYC), summing to 2.9 min.", "r²SCAN single point with band energies, 2 runs (24 atoms, bands at 1 k-point): 9 s (18 k-points) and 15 s (3×3×3 k-mesh) on 4 vCPUs.", "HSE06 single point with band energies (24 atoms, 18 k-points, bands at 3 k-points): 19 s on 16 vCPUs (AMD EPYC).", "HSE06 single point, 3 runs (4 k-points, cell with vacuum): from 9.2 min (48 atoms) to 47 min (72 atoms) on 16 vCPUs (AMD EPYC), summing to 66 min.", "Together these used 27 vCPU-hours.", "These runs were for 3 cuts of its faces together."]}}